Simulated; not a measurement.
{"formula": "Fr4OBr2", "space_group": "I4/mmm", "property": "relaxed structure and formation energy", "method": {"name": "r²SCAN+rVV10", "program": "dft", "known_error": "On compounds with a large volume per atom in our tests, it missed measured formation enthalpies by 0.06 eV per atom and volumes by 1.7% on average."}, "notes": ["A learned potential took the relaxation's first steps, and DFT finished it. No distortion of lower symmetry was looked for, except any that an order of spins or orbitals brings, so the crystal may be unstable against one.", "The values with spin–orbit coupling rest on a further run, with no atom moved. All the others leave it out.", "The hull is built from a list of measured and predicted phases of these elements, in the same method. Most of those were relaxed by a learned potential and then loosely by DFT, which in a few left the potential's cell as it was.", "A label such as Fr1 counts that element's sites, in the structure's order.", "Our list of phases has no other structure of this formula, so none was compared.", "Nearly all the compounds of Fr from which the hull is built are copies of like elements' compounds, so a missing competing phase is likelier than usual.", "Francium has no stable isotope, so this crystal is radioactive."], "caution": "Some of these results are doubtful; see the notes after them.", "values": {"formation_energy_eV_per_atom": -1.564, "energy_above_hull_meV_per_atom": 77, "band_gap_eV": 0.36, "gap_is_direct": true, "least_direct_gap_eV": 0.36, "density_g_per_cm3": 5.69, "volume_Å3_per_atom": 44.52, "magnetic_order": "none", "formation_energy_with_spin_orbit_eV_per_atom": -1.572, "band_gap_with_spin_orbit_eV": 0.36, "least_direct_gap_with_spin_orbit_eV": 0.36, "dimensions_of_bonding": 3, "is_polar": false, "nearest_neighbours_Å": {"Fr–O": 2.84, "Fr–Br": 3.8}, "neighbours": {"Fr1": "2 O at 2.92 Å (180° apart) and 4 Br at 3.85 Å [FrO₂Br₄ octahedron, angles 82 to 98°]", "Fr2": "1 O at 2.84 Å, 5 Br (1 at 3.80 and 4 at 4.14 Å) and 4 Fr at 4.07 Å [FrOBr₅ octahedron, uneven bonds, angles 85 to 95°]", "O": "6 Fr (2 at 2.84 and 4 at 2.92 Å)", "Br": "9 Fr (1 at 3.80, 4 at 3.85 and 4 at 4.14 Å)"}, "lowest_mixture_of_other_formulas": [{"formula": "Fr3OBr", "space_group": "P6_3/mmc", "share_of_atoms": 0.714, "formation_energy_eV_per_atom": -1.5, "structure_is_by_analogy": true}, {"formula": "FrBr", "space_group": "Pm-3m", "share_of_atoms": 0.286, "formation_energy_eV_per_atom": -1.992, "structure_is_by_analogy": true}], "energy_above_that_mixture_meV_per_atom": 77}, "structure": {"cell": {"a": 5.832, "c": 18.324}, "sites": [["Fr", "4c", 0, 0.5, 0], ["Fr", "4e", 0, 0, 0.1553], ["O", "2a", 0, 0, 0], ["Br", "4e", 0, 0, 0.3627]], "relaxed_in": "r²SCAN+rVV10", "before_relaxation": {"source": "a guess, made by putting other elements into another crystal's structure, with its cell estimated from like compounds, by learned potentials and a fit to DFT's volumes", "space_group": "I4/mmm", "cell": {"a": 5.917, "c": 18.557}, "sites": [["Fr", "4c", 0, 0.5, 0], ["Fr", "4e", 0, 0, 0.1536], ["O", "2a", 0, 0, 0], ["Br", "4e", 0, 0, 0.3631]]}}, "notes_on_the_results": {"notes": ["With a gap as narrow as this crystal's, r²SCAN+rVV10 can put the wrong valley lowest, as it does in Ge.", "The formation energy is relative to bcc Fr (a calculated form, as the solid has never been made), O₂ molecules and solid Br₂.", "The relaxed crystal is itself among the listed phases, one built by analogy with a form of Rb₄OBr₂.", "No moments survive from a start with parallel spins.", "The band gap is direct, at Γ.", "Spin–orbit coupling changes the gap by at most a third, and on average narrows the direct gaps by under a third of the least one, so the bands are taken not to be inverted by it.", "In r²SCAN+rVV10, a gap as narrow as this crystal's is often half the real one, or less."]}, "run_times": {"relaxation_and_ground_state": ["The learned potential PET-MAD, first guess at the structure, which DFT may not use (7 atoms): 17 s on 4 vCPUs (AMD EPYC).", "r²SCAN+rVV10 single point, 4 runs (7 atoms): from 9 s (36 k-points, spin-polarised, light settings) to 27 s (32 k-points, spin-polarised) on 4 vCPUs (AMD EPYC), summing to 58 s.", "r²SCAN+rVV10 relaxation (7 atoms, 75 k-points, 5 steps): 49 s on 4 vCPUs (AMD EPYC).", "r²SCAN+rVV10 relaxation (7 atoms, 147 k-points, 2 steps): 11 s on 16 vCPUs (AMD EPYC).", "r²SCAN+rVV10 single point with band energies, 2 runs (7 atoms, 72 k-points): 14 s (bands at 3 k-points) and 24 s (bands at 58 k-points) on 4 vCPUs (AMD EPYC).", "r²SCAN+rVV10+SOC single point with band energies, 2 runs (7 atoms, 36 k-points): 19 s (bands at 7 k-points) and 64 s (with a search for the band edges over many further k-points) on 16 vCPUs (AMD EPYC).", "Together these used 36 vCPU-minutes."]}}